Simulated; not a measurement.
{"formula": "LaP5O14", "space_group": "P1", "property": "band gap", "method": {"name": "HSE06, without phonons or spin–orbit coupling, but for the values that name the coupling", "program": "dft"}, "notes": ["Coordinates of k are in the reciprocal axes of the conventional cell."], "caution": "The crystal's structure or ground state is in some doubt; see the notes after the results.", "structure": {"cell": {"a": 7.273, "b": 9.006, "c": 9.314, "alpha": 82.16, "beta": 77.07, "gamma": 69.63}, "sites": [["La", "1a", -0.0006, -0.0012, 0.0032], ["La", "1a", 0.4723, 0.5022, 0.4674], ["P", "1a", 0.2671, 0.3987, 0.1572], ["P", "1a", 0.3251, 0.9539, 0.4351], ["P", "1a", 0.3686, 0.116, 0.6731], ["P", "1a", 0.3803, 0.5842, 0.8821], ["P", "1a", 0.4333, 0.0564, 0.1291], ["P", "1a", 0.7927, 0.9345, 0.6808], ["P", "1a", 0.8065, 0.465, 0.9105], ["P", "1a", 0.8524, 0.62, 0.1478], ["P", "1a", 0.8882, 0.6028, 0.6033], ["P", "1a", 0.9028, 0.1114, 0.4081], ["O", "1a", 0.044, 0.4959, 0.2101], ["O", "1a", 0.0946, 0.591, 0.5319], ["O", "1a", 0.1162, 0.089, 0.4485], ["O", "1a", 0.2058, 0.1161, 0.8001], ["O", "1a", 0.233, 0.7388, 0.9249], ["O", "1a", 0.2576, 0.2286, 0.1542], ["O", "1a", 0.3178, 0.7944, 0.4307], ["O", "1a", 0.3265, 0.4422, 0.9888], ["O", "1a", 0.3345, 0.9564, 0.0849], ["O", "1a", 0.3697, 0.2596, 0.5762], ["O", "1a", 0.3967, 0.4127, 0.2508], ["O", "1a", 0.4059, 0.9696, 0.5717], ["O", "1a", 0.4218, 0.5318, 0.7313], ["O", "1a", 0.4639, 0.0088, 0.3003], ["O", "1a", 0.5744, 0.0423, 0.7364], ["O", "1a", 0.5834, 0.577, 0.9287], ["O", "1a", 0.6193, 0.0802, 0.0451], ["O", "1a", 0.6746, 0.5822, 0.2305], ["O", "1a", 0.7416, 0.5964, 0.5198], ["O", "1a", 0.7697, 0.2657, 0.464], ["O", "1a", 0.7834, 0.7627, 0.6974], ["O", "1a", 0.8374, 0.3024, 0.9738], ["O", "1a", 0.8425, 0.9677, 0.5087], ["O", "1a", 0.869, 0.7801, 0.135], ["O", "1a", 0.9027, 0.5634, 0.9793], ["O", "1a", 0.899, 0.4717, 0.7426], ["O", "1a", 0.9275, 0.0744, 0.2543], ["O", "1a", 0.9306, 0.9583, 0.7613]], "relaxed_in": "r²SCAN", "starting_structure": "a guess, made by putting other elements into another crystal's structure, and relaxing or resizing it with learned potentials"}, "values": {"band_gap_eV": 7.48, "gap_type": "indirect, but nearly direct", "valence_top_at": "zone-boundary point k = (0, 0.5, 0.5)", "conduction_bottom_at": "Γ", "least_direct_gap_eV": 7.51, "least_direct_gap_at": "Γ", "band_gap_with_spin_orbit_eV": 7.38}, "ground_state": {"method": "r²SCAN", "program": "dft", "energy_above_hull_meV_per_atom": 7, "band_gap_eV": 5.88, "magnetic_order": "none"}, "notes_on_the_results": {"notes": ["The gap with spin–orbit coupling is HSE06's, less the 0.10 eV that the coupling takes from the gap in r²SCAN on this structure.", "The remaining notes are on the crystal's structure and ground state.", "The crystal lies 7 meV per atom above another structure of this formula, one from the Materials Project in space group P2_1/c."], "on_the_method": {"known_error": "In our tests on 19 crystals other than halides to which it gave over 6 eV, HSE06 missed the measured gap, mostly an edge of absorption, by 0.65 eV on average, and was usually too narrow."}}, "run_times": {"this_property": ["HSE06 single point with band energies (40 atoms, 12 k-points, bands at 6 k-points): 50 s on 16 vCPUs (AMD EPYC).", "r²SCAN+SOC single point with band energies (40 atoms, 24 k-points, with a search for the band edges over many further k-points): 3.4 min on 16 vCPUs (AMD EPYC).", "Together these used 68 vCPU-minutes.", "Of these, the runs added for a study of the band edges with spin–orbit coupling (methods run: r²SCAN+SOC) used 55 vCPU-minutes.", "A calculation may also rest on runs that weren't added for it."]}}